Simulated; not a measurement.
{"formula": "CaPtF6", "space_group": "C2/m", "property": "Bader charges", "method": {"name": "r²SCAN, with Bader's analysis of the density", "program": "our DFT code", "known_error": "In our tests on over 100 crystals, our DFT code's and VASP's mean charges of an element differed by 0.01 e in the median, and by about 0.3 e at most, in perchlorates, where our DFT code's match a calculation with all the electrons."}, "notes": ["A Bader charge is not an oxidation state: in a salt it's usually smaller, and in an alloy it also counts how the atoms share the space.", "Our own script averages the atoms' charges, and gives any maximum of the density on a bond between two like atoms of a non-metal or metalloid to those atoms.", "The values leave out spin–orbit coupling.", "The remaining notes are on the crystal's structure and ground state.", "In our tests on compounds of Rh, Ir, Pd, Pt or Au with oxygen or a halogen, the gap in r²SCAN was typically 30 to 50% narrower than HSE06's, which may itself be too wide.", "With spin–orbit coupling a gap in r²SCAN is usually too narrow, so it needn't be nearer the real one than the gap without."], "caution": "The crystal's structure or ground state is in some doubt; see the notes after the results.", "values": {"mean_charges_e": {"Ca": 1.73, "Pt": 2.09, "F": -0.64}, "mean_basin_volumes_Å3": {"Ca": 12.1, "Pt": 12.3, "F": 16.2}}, "structure": {"cell": {"a": 9.619, "b": 5.907, "c": 5.579, "beta": 124.6}, "sites": [["Ca", "2a", 0, 0, 0], ["Pt", "2d", 0, 0.5, 0.5], ["F", "4i", 0.2705, 0, 0.3973], ["F", "8j", 0.0618, 0.2679, 0.7894]], "relaxed_in": "r²SCAN", "starting_structure": "a calculated one from the Alexandria database"}, "ground_state": {"method": "r²SCAN", "program": "our DFT code", "energy_above_hull_meV_per_atom": 10, "magnetic_order": "none"}, "notes_on_the_results": {"notes": ["The basins leave out 7% of the cell, where the density is under 0.001 electrons per bohr³.", "The remaining notes are on the crystal's structure and ground state.", "The crystal's relaxation moved far from the starting structure.", "The crystal lies 10 meV per atom above another structure of this formula, a measured one (COD 1536602) in space group R-3."]}, "run_times": {"this_property": ["Our DFT code, r²SCAN single point with Bader charges (8 atoms, 300 k-points): 13 s on 4 vCPUs (AMD EPYC)."]}}